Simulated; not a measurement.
{"step": "C2H4* → 2 CH2*", "face": "RuAl(110)", "about": "Part of a network of reactions for the thermal atomic layer deposition of RuAl on itself. The slab was cut from the crystal at rev-vdW-DF2's lattice (a = 2.993 Å), and is 6.3 Å thick, with its lowest 50% of atoms held and Al and Ru outermost. In rev-vdW-DF2 its surface energy is 42% above that of the lowest face that was tried, (100), at chemical potentials midway between those of the film's equilibria with its two neighbouring solids. In rev-vdW-DF2's tests of this slab with Cl, CO and an adatom, a finer k-mesh than the energies' moved an energy of adsorption by up to 0.007 eV (0.4%), a wider cell (where the site was the same) by 0.01 eV (0.6%), and more held layers by 0.05 eV (2.7%), where the percentages are of those energies' mean size. The clean slab has no moment in rev-vdW-DF2, but r²SCAN+rVV10 has a magnetic state that is 1 meV an atom lower, which isn't used.", "method": "Plane-wave PAW DFT in our DFT code. rev-vdW-DF2 made the structures and vibrations, from starts that learned potentials proposed, and r²SCAN+rVV10, optB88-vdW and RPBE are single points on those structures. optB88-vdW is close kin to rev-vdW-DF2, so their agreement shows little, and RPBE has no dispersion, so it binds large fragments too weakly. A star marks what is adsorbed. Each fragment is alone in its cell on a clean face, where a film that grows is crowded and rough. Energies are electronic, with no zero-point energy unless they say so. The slab is Al32Ru32, with its lowest 32 atoms held, in a cell of 1.01 nm² by 22.5 Å, with a dipole correction. Its k-mesh is 2×2 shifted for structures and 3×3 for energies, which are extrapolated from a Gaussian smearing of 0.2 eV. Each energy had a search for lower electronic states. rev-vdW-DF2's also tested for a magnet, and the other methods have spin only where it found one. Wavenumbers are with the slab held still, so by the reduced mass the stretch of a bond to one of its atoms is too low, by up to about half where that atom is much the lighter. Reactants and products are each at their lowest found, and apart, from runs that aren't among those timed here. Free molecules and solids were relaxed in rev-vdW-DF2 too, in cells and meshes of their own, and each method has one cutoff for them and the slab. Atoms count as bonded within 1.22 times the sum of their covalent radii plus 0.1 Å, and hollows of different stacking aren't told apart.", "search": "The learned potential PET-MAD began 18 scans and 40 guesses with the bonds half made, and refined the lowest, which it also tried at 24 other places. Another learned potential climbed from 32 copies of the lowest tops. DFT tried 3 of the lowest paths, and a lower one may exist. Moves between sites and conformers are taken to be faster than the step. One calculator jumped between all these structures, which is the likely cause of any warning on its trajectory's energy.", "known_errors": ["Against 15 barriers of small molecules on Ru, Rh, Ir and NiAl, derived from measurements (three are those of functionals that match molecular beams, one of them RPBE), the mean absolute error was 0.41 eV (46% of the mean size) in rev-vdW-DF2, 0.50 (55%) in r²SCAN+rVV10, 0.35 (39%) in optB88-vdW and 0.16 (18%) in RPBE. On average rev-vdW-DF2 put the 7 from the gas 0.56 eV (77%) too low, the 5 splittings on the surface 0.29 eV (31%) too low and the 3 recombinations 0.28 eV (22%) too high. In rev-vdW-DF2, 29 differences between them of over 0.2 eV (0.87 on average) were 58% off, and 86% had the right sign. So rev-vdW-DF2 missed our pass mark (0.2 eV and 25%, with differences under 50% off and 85% right in sign). RPBE met it. Trends between faces are barely tested. No measured case had a halogen, a precursor or a large ligand, or was on Mo or a silicide.", "A random 162 steps were searched again on PET-MAD alone, about three times as hard and from another seed. In rev-vdW-DF2 its top was over 0.1 eV lower (about 14% of a typical barrier) in 24, and that much higher in 11. Only 10 of the lower ones were converged saddles that lead to the products, and those were at most 0.5 eV lower.", "As a test of the program alone, VASP made r²SCAN+rVV10 single points on the same structures for 1099 steps of smaller fragments without spin. Its barriers differed from our DFT code's by a mean 0.004 eV (0.6% of their mean size), and by at most 0.03."], "outcome": "The top is a saddle that was converged on DFT's forces, with a negative curvature along its mode. DFT relaxations from its two sides gave the structures before and after it. Those could stop at 0.05 eV/Å, so either may be a shelf and no true minimum.", "top_above_the_reactants_eV": {"rev-vdW-DF2": 1.24, "r²SCAN+rVV10": 1.14, "optB88-vdW": 1.29, "RPBE": 1.43, "range": "0.29 eV, 23% of their mean size (0.15 eV without RPBE)"}, "top_above_the_free_molecule_eV": {"rev-vdW-DF2": -0.13, "r²SCAN+rVV10": -0.42, "optB88-vdW": 0.03, "RPBE": 0.8, "range": "1.22 eV, 354% of their mean size (0.45 eV without RPBE)", "signs": "differ, but only by RPBE's"}, "reaction_energy_eV": {"rev-vdW-DF2": 0.3, "r²SCAN+rVV10": 0.16, "optB88-vdW": 0.33, "RPBE": 0.37, "range": "0.21 eV, 72% of their mean size (0.17 eV without RPBE)", "signs": "agree"}, "rates": {"about": "By transition-state theory, at kT/h over the highest in free energy of the top and the two sides, with no tunnelling, diffusion or count of equivalent paths. Where two fragments meet, a constant is per site, and is to be multiplied by both coverages. The adsorbate's atoms vibrate harmonically on a rigid slab, with imaginary modes and those under 50 cm⁻¹ raised to that, which understates the entropy of what is loosely bound.", "°C": [200, 300, 400], "forward": {"rev-vdW-DF2_zero_point_change_to_the_top_eV": -0.2, "rev-vdW-DF2_prefactor_over_the_top_at_300_°C_per_s": "4.0e+12", "log10_rate_constant_per_s": {"rev-vdW-DF2": [1.4, 3.4, 4.9], "r²SCAN+rVV10": [2.5, 4.4, 5.7], "optB88-vdW": [0.8, 3.0, 4.5], "RPBE": [-0.6, 1.7, 3.4], "range": [3.1, 2.7, 2.3], "range_without_RPBE": [1.7, 1.4, 1.2]}}, "backward": {"rev-vdW-DF2_zero_point_change_to_the_top_eV": -0.05, "rev-vdW-DF2_prefactor_over_the_top_at_300_°C_per_s": "3.5e+12", "log10_rate_constant_per_s": {"rev-vdW-DF2": [3.0, 4.7, 5.9], "r²SCAN+rVV10": [2.6, 4.4, 5.6], "optB88-vdW": [2.8, 4.5, 5.7], "RPBE": [1.8, 3.7, 5.0], "range": [1.2, 1.0, 0.9], "range_without_RPBE": [0.4, 0.3, 0.3]}}, "from_the_gas": {"about": "Of an ideal gas that is trapped at every collision, and then either leaves or takes this step, on 15 sites a nm².", "collisions_per_site_and_s_at_10_Pa": [15000.0, 14000.0, 13000.0], "log10_chance_per_collision": {"rev-vdW-DF2": [-1.0, -1.4, -1.6], "r²SCAN+rVV10": [0.0, 0.0, -0.1], "optB88-vdW": [-2.7, -2.8, -2.8], "RPBE": [-10.8, -9.5, -8.6], "range": [10.8, 9.5, 8.5], "range_without_RPBE": [2.7, 2.8, 2.7]}}}, "in_rev-vdW-DF2": {"apart": {"C2H4*": "C to 1 Ru; C to 1 Al and 2 Ru; H to 1 Ru", "CH2*": "C to 1 Al and 2 Ru"}, "along_the_path": {"before": {"eV_against_the_top_on_the_structures_mesh": -0.5, "parting_C1–C4_Å": 1.56, "bonded": "C to 1 Al and 2 Ru (×2)"}, "top": {"eV_against_the_top_on_the_structures_mesh": 0.0, "parting_C1–C4_Å": 2.2, "bonded": "C to 1 Al and 2 Ru (×2); H to 1 Ru (×2)"}, "after": {"eV_against_the_top_on_the_structures_mesh": -0.97, "parting_C1–C4_Å": 3.56, "bonded": "C to 1 Al and 2 Ru (×2)"}}, "at_the_top": {"bonds_to_the_slab_Å": {"C1–Al(s)": [2.01], "C1–Ru(s)": [2.18, 2.31], "H2–Ru(s)": [1.97], "C4–Al(s)": [2.01], "C4–Ru(s)": [2.18, 2.31], "H5–Ru(s)": [1.97]}, "own_bonds_Å": {"C1–H2": 1.16, "C1–H3": 1.1, "C4–H5": 1.16, "C4–H6": 1.1}, "bader_charge_e": -1.21, "bader_charges_e": {"C1": -0.69, "H2": 0.0, "H3": 0.07, "C4": -0.69, "H5": 0.01, "H6": 0.07}, "work_function_eV": {"clean": 4.91, "with_it": 4.54}, "d_band_centre_of_the_bonded_atoms_when_clean_eV": -0.83, "largest_move_of_a_slab_atom_Å": 0.26, "wavenumbers_cm-1": "314i 202 269 311 423 434 494 533 612 658 818 844 1322 1330 2312 2326 2957 2962", "structure_Å": "C1 0.00 0.00 1.43; H2 -0.82 -0.74 1.79; H3 0.28 0.56 2.33; C4 1.70 -1.40 1.43; H5 2.52 -0.66 1.80; H6 1.42 -1.97 2.33; Al(s) 0.85 -0.70 -0.26; Ru(s) -1.75 -0.63 0.07; Ru(s) 0.00 1.71 0.07; Ru(s) 3.46 -0.77 0.06; Ru(s) 1.71 -3.11 0.07"}}, "notes": ["No barrier was sought between the gas and its adsorbed state."], "run_times": ["a search for a fragment's poses with the learned potential PET-MAD (70 atoms): 118 s on 16 vCPUs (AMD EPYC).", "a search for a step's saddles with the learned potential PET-MAD (70 atoms): 442 s on 16 vCPUs (Intel Xeon).", "rev-vdW-DF2 search for a saddle and its ends in our DFT code, with the learned potential PET-MAD choosing the steps (70 atoms): 470 s on 16 vCPUs (AMD EPYC).", "rev-vdW-DF2 relaxation of a slab in our DFT code (64 atoms): 22 s on 16 vCPUs (AMD EPYC).", "rev-vdW-DF2 single point on a slab in our DFT code, with a search for lower electronic states, 3 runs (64 to 70 atoms): 40 to 566 s each on 16 vCPUs (AMD EPYC, Intel Xeon).", "r²SCAN+rVV10 single point on a slab in our DFT code, with a search for lower electronic states, 2 runs (64 to 70 atoms): 60 to 87 s each on 16 vCPUs (AMD EPYC).", "optB88-vdW single point on a slab in our DFT code, with a search for lower electronic states, 2 runs (64 to 70 atoms): 61 to 84 s each on 16 vCPUs (Intel Xeon).", "RPBE single point on a slab in our DFT code, with a search for lower electronic states, 2 runs (64 to 70 atoms): 22 to 33 s each on 16 vCPUs (AMD EPYC, Intel Xeon).", "searches for saddles and their ends with a learned potential, and not DFT (70 atoms): 22 s on one shared H100.", "rev-vdW-DF2 force constants of an adsorbate by finite differences in our DFT code (70 atoms): 406 s on 16 vCPUs (Intel Xeon)."]}